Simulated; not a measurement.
{"formula": "Sc4CoPt2", "space_group": "R-3m", "property": "plasma frequency and Fermi velocity", "method": {"name": "r²SCAN", "program": "The DFT code and BoltzTraP2 26.3.1", "known_error": "In our tests on 28 metals, its plasma frequencies missed the measured ones by 13% in the median and were mostly too high, most of all in the magnets Fe and FeSn, at 1.7 and 2.6 times the measured."}, "notes": ["BoltzTraP2 interpolated the bands from 225 irreducible k-points. The sums over the Fermi surface are at 300 K, without spin–orbit coupling. The plasma frequency is Drude's, unscreened. All electrons are taken to have one mean free path λ, which isn't calculated. Correlations that make electrons heavier are left out.", "These are the figures of the magnetic order that is given, and can change much with that order.", "The remaining notes are on the crystal's structure and ground state.", "r²SCAN puts the magnetic metals Cr, Fe and Co too low in energy beside many of their compounds, so one that has been made can seem unstable, most of all where that element is among its competing phases.", "r²SCAN can give a metal moments that are too large, or that the real one lacks, and can choose the wrong order."], "values": {"plasma_frequency_eV": 3.61, "rms_fermi_velocity_1e5_m_per_s": 4.75, "resistivity_times_mean_free_path_1e-16_ohm_m2": 18.5, "lowest_plasma_frequency_eV": 3.51, "highest_plasma_frequency_eV": 3.66, "resistivity_times_mean_free_path_along_best_axis_1e-16_ohm_m2": 17.8, "resistivity_times_mean_free_path_along_worst_axis_1e-16_ohm_m2": 20.1}, "structure": {"cell": {"a": 4.548, "c": 22.213}, "sites": [["Sc", "6c", 0, 0, 0.125], ["Sc", "6c", 0, 0, 0.3759], ["Co", "3a", 0, 0, 0], ["Pt", "6c", 0, 0, 0.2516]], "relaxed_in": "r²SCAN", "starting_structure": "a calculated one from the Alexandria database"}, "ground_state": {"method": "r²SCAN", "program": "dft", "energy_above_hull_meV_per_atom": 27, "magnetic_order": "antiferromagnetic"}, "notes_on_the_results": {"notes": ["The plasma frequency is 3.66 eV in the ab plane and 3.51 along c, with a root mean square of 3.61. On their own k-mesh, these sums have 0.42 states per eV and atom at the Fermi level.", "The resistivity times λ is 17.8 × 10⁻¹⁶ Ω m² in the ab plane and 20.1 along c, with a harmonic mean of 18.5."]}, "run_times": {"this_property": ["r²SCAN single point with band energies, 3 runs (14 atoms, 432 k-points, spin-polarised): from 41 s (bands at 78 k-points) to 67 s (bands at 225 k-points) on 16 vCPUs (AMD EPYC), summing to 2.9 min.", "BoltzTraP2, band interpolation and Boltzmann transport, 2 runs (14 atoms): 3 s (12 bands, 78 irreducible k-points) and 5 s (14 bands, 225 irreducible k-points) on 4 vCPUs (AMD EPYC).", "Together these used 47 vCPU-minutes."]}}